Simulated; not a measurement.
{"material": "amorphous Hf₄₆Zr₄₀Al₁₄ oxide", "family": "amorphous high-κ oxides", "design": {"base": "Hf", "second": "Al", "second_percent": 14, "third": "Zr", "third_percent": 40, "fourth": null, "fourth_percent": 0, "nitrogen": 0}, "nominal_atomic_percent": {"Al": 4.78, "Hf": 15.7, "O": 65.87, "Zr": 13.65}, "method": "One cell of this glass, which learned potentials quenched from the melt and DFT then relaxed. One cell's values scatter about the glass's. Springs kept the hot anions from pairing. So fast a quench leaves more disorder than a real glass has, and the composition may really crystallise or unmix. VASP then calculated the cells in r²SCAN+rVV10 at one k-point, without spin. A cell counts as relaxed if no force is over 0.15 eV/Å. A learned potential proposes how the ions follow a strain or a field, and directions in which it slides are pinned. That can leave one cell's modulus a fifth too high. The moduli are Voigt's averages, an upper bound. Neighbours are counted within 1.32 times the cation's usual distance to its three nearest anions, and their means are over the cations. The mean bond length averages each kind of bond's median. The formation energy is from the elements' crystals and molecules, whose runs had their own cutoff and k-meshes, with no correction. The electrons' responses are plain r²SCAN's. The spectrum is of independent electrons on a finer mesh, with the empty bands raised by HSE06's shift. Tauc's line is fitted where α is 30,000 to 200,000 per cm, and no gap is given where it ends well below the cells' lowest transitions. The index is at 633 nm, from ε∞ in a finite field, with that spectrum's dispersion.", "check_against_measurements": {"summary": "Against measurements on dense films and bulk glasses of oxides and oxynitrides, this method's mean error, and its root-mean-square error in a change, were: density 1% low and 5% (45 cases); Young's modulus 18% low and 21% (29 cases); index 1% high and 3% (34 cases); dielectric constant κ 3% low and 37% (76 cases); Tauc gap 13% low and 23% (31 cases, and 1 with no value). Over amorphous materials of all sorts, they were 1% high and 2% for 50 bond lengths, and 1% high and 13% for 53 coordination numbers. No formation energy or thermal conductivity was compared.", "properties": {"density": {"bar": "met", "least_change_taken_as_resolved": "12%"}, "Young's modulus": {"bar": "missed, with an error in a change of 21% (23% among films), against a bar of 11% and 64% for predicting no change", "least_change_taken_as_resolved": "26%"}, "refractive index": {"bar": "missed, with an error in a change of 4.1% among films, against a bar of 3.5% and 19% for predicting no change", "least_change_taken_as_resolved": "7%"}, "dielectric constant κ": {"bar": "missed, with an error in a change of 37% (45% among films), against a bar of 15% and 90% for predicting no change", "least_change_taken_as_resolved": "57%"}, "Tauc gap": {"bar": "missed, with an error in a change of 23%, against a bar of 9% and 39% for predicting no change", "least_change_taken_as_resolved": "26%"}, "mean bond length": {"bar": "missed, with an error in a change of 2.7% among films, against a bar of 2% and 22% for predicting no change", "least_change_taken_as_resolved": "4%"}, "mean coordination number": {"bar": "missed, with an error in a change of 13% (15% among films), against a bar of 10% and 69% for predicting no change", "least_change_taken_as_resolved": "17%"}}}, "known_limit": "In the comparison with measurements, five of nine films with much La or Zr had a calculated κ of 1.6 to 1.8 times the measured one, though two of LaLuO₃ had a third too little. So a rise in κ that comes from adding either may not be real.", "atoms_in_the_cell": {"Al": 4, "Hf": 16, "O": 66, "Zr": 14}, "density_g_per_cm3": 7.299, "youngs_modulus_gpa": 141.085, "mean_coordination": 6.353, "mean_bond_length_angstrom": 2.093, "formation_energy_ev_per_atom": -3.656, "static_dielectric_constant": 19.944, "refractive_index": 2.107, "tauc_gap_ev": 5.299, "bulk_modulus_gpa": 129.644, "shear_modulus_gpa": 53.497, "electronic_dielectric_constant": 4.304, "hse06_gap_between_levels_at_gamma_ev": 4.997, "failures": [], "structure_from_the_learned_potential": {"cubic_cell_side_angstrom": 10.68, "positions_angstrom": {"Al": [[3.489, 5.742, 2.647], [8.816, 0.892, 0.705], [2.915, 3.559, 5.099], [6.075, 6.555, 2.484]], "Hf": [[7.425, 2.806, 9.243], [5.011, 5.949, 9.989], [6.991, 8.576, 10.66], [1.013, 6.348, 5.511], [10.255, 7.548, 8.067], [3.393, 0.41, 6.112], [4.787, 5.808, 5.498], [5.379, 0.194, 2.4], [5.704, 2.593, 6.577], [2.664, 2.768, 9.281], [8.542, 4.261, 5.758], [0.193, 9.407, 4.533], [8.39, 5.435, 0.242], [9.111, 6.759, 2.868], [1.738, 0.798, 1.311], [10.191, 9.021, 1.051]], "O": [[9.76, 5.745, 4.52], [5.612, 7.468, 1.018], [3.823, 4.591, 3.996], [7.002, 3.927, 7.61], [1.149, 2.269, 2.471], [2.24, 9.75, 5.18], [4.769, 5.201, 1.507], [5.917, 1.842, 10.272], [1.939, 5.006, 2.117], [10.587, 8.062, 6.08], [8.564, 7.476, 0.85], [7.501, 5.544, 2.154], [1.503, 9.273, 0.248], [5.316, 2.103, 2.488], [5.01, 6.112, 7.871], [4.916, 1.347, 5.282], [1.337, 4.246, 10.031], [7.107, 6.628, 9.563], [9.004, 5.725, 7.321], [4.707, 6.792, 3.645], [10.04, 9.068, 9.481], [10.184, 0.608, 4.86], [3.005, 6.722, 10.128], [9.058, 3.907, 9.764], [6.622, 4.323, 10.539], [3.293, 2.139, 0.567], [6.846, 9.707, 9.011], [8.427, 1.864, 2.109], [5.496, 10.011, 0.528], [10.237, 0.263, 7.6], [9.902, 4.958, 1.666], [10.442, 0.369, 1.038], [2.978, 7.419, 1.891], [7.302, 2.661, 5.213], [1.202, 9.889, 2.806], [9.656, 3.111, 7.067], [0.857, 5.962, 7.485], [6.781, 1.282, 7.801], [3.328, 10.275, 9.633], [10.264, 6.23, 9.768], [4.424, 9.766, 7.263], [7.815, 10.315, 5.826], [8.22, 9.91, 0.841], [1.92, 0.653, 7.455], [6.821, 5.439, 5.589], [9.62, 3.133, 4.362], [4.217, 1.8, 8.001], [4.193, 3.966, 6.304], [9.527, 8.768, 3.2], [8.351, 8.237, 7.549], [8.605, 1.226, 9.666], [4.875, 8.115, 9.417], [4.796, 9.601, 4.004], [3.073, 6.801, 6.047], [1.718, 8.431, 8.141], [5.82, 7.736, 6.161], [0.211, 7.237, 1.676], [7.229, 7.602, 3.518], [1.369, 4.44, 4.862], [3.436, 10.227, 1.915], [4.108, 4.143, 9.761], [1.407, 7.573, 4.035], [1.432, 3.197, 7.689], [2.215, 1.967, 5.274], [1.321, 1.358, 9.994], [7.086, 10.562, 3.357]], "Zr": [[5.178, 0.241, 9.116], [3.68, 7.945, 7.705], [8.3, 10.426, 7.81], [2.916, 8.814, 3.428], [4.983, 3.2, 0.876], [7.105, 6.592, 7.446], [3.593, 8.695, 0.297], [10.63, 4.422, 8.495], [8.395, 1.38, 4.027], [0.46, 1.761, 6.457], [0.319, 3.903, 3.044], [1.122, 10.239, 9.023], [6.627, 9.051, 4.78], [1.31, 6.026, 0.477]]}}, "structure_relaxed_by_dft": {"cubic_cell_side_angstrom": 10.642, "positions_angstrom": {"Al": [[3.428, 5.678, 2.626], [8.811, 0.913, 0.731], [2.939, 3.532, 5.057], [5.988, 6.528, 2.47]], "Hf": [[7.433, 2.811, 9.187], [5.027, 5.951, 9.947], [6.973, 8.587, 0.022], [0.998, 6.282, 5.499], [10.197, 7.528, 8.023], [3.385, 0.369, 6.053], [4.762, 5.812, 5.489], [5.327, 0.228, 2.448], [5.684, 2.576, 6.542], [2.674, 2.787, 9.245], [8.511, 4.246, 5.789], [0.227, 9.329, 4.496], [8.356, 5.436, 0.251], [9.023, 6.694, 2.883], [1.758, 0.765, 1.28], [10.172, 8.992, 1.143]], "O": [[9.708, 5.667, 4.532], [5.556, 7.481, 1.027], [3.856, 4.568, 3.969], [6.971, 3.936, 7.562], [1.18, 2.212, 2.468], [2.25, 9.692, 5.06], [4.744, 5.212, 1.497], [5.918, 1.863, 10.206], [1.893, 4.944, 2.098], [10.53, 7.991, 6.02], [8.531, 7.46, 0.885], [7.415, 5.517, 2.136], [1.465, 9.174, 0.189], [5.363, 2.141, 2.478], [4.993, 6.105, 7.852], [4.915, 1.336, 5.223], [1.369, 4.263, 10.02], [7.096, 6.647, 9.539], [8.969, 5.724, 7.332], [4.565, 6.835, 3.608], [9.908, 9.095, 9.364], [10.196, 0.543, 4.826], [3.018, 6.774, 9.936], [9.051, 3.898, 9.78], [6.602, 4.342, 10.468], [3.328, 2.09, 0.552], [6.851, 9.707, 9.021], [8.527, 1.892, 2.165], [5.487, 10.029, 0.568], [10.177, 0.381, 7.564], [9.8, 4.911, 1.713], [10.441, 0.374, 0.971], [2.89, 7.308, 1.779], [7.295, 2.672, 5.191], [1.134, 9.72, 2.694], [9.593, 3.119, 7.135], [0.86, 5.935, 7.47], [6.771, 1.288, 7.763], [3.293, 10.242, 9.608], [10.239, 6.244, 9.751], [4.362, 9.703, 7.266], [7.817, 10.346, 5.792], [8.215, 9.901, 0.903], [1.881, 0.601, 7.347], [6.795, 5.436, 5.558], [9.721, 3.027, 4.534], [4.194, 1.785, 7.946], [4.184, 3.967, 6.282], [9.446, 8.693, 3.239], [8.293, 8.233, 7.443], [8.578, 1.228, 9.656], [4.922, 8.152, 9.39], [4.788, 9.555, 4.04], [3.047, 6.784, 6.06], [1.617, 8.422, 8.071], [5.782, 7.704, 6.106], [0.179, 7.163, 1.713], [7.145, 7.548, 3.507], [1.394, 4.402, 4.823], [3.413, 10.147, 1.952], [4.104, 4.151, 9.729], [1.445, 7.462, 4.005], [1.444, 3.186, 7.659], [2.242, 1.95, 5.23], [1.338, 1.375, 9.938], [7.06, 10.529, 3.333]], "Zr": [[5.158, 0.234, 9.08], [3.583, 7.882, 7.763], [8.299, 10.396, 7.811], [2.971, 8.659, 3.414], [4.997, 3.2, 0.855], [7.063, 6.597, 7.41], [3.586, 8.679, 0.282], [10.61, 4.413, 8.505], [8.393, 1.338, 4.076], [0.441, 1.821, 6.371], [0.293, 3.831, 3.03], [1.056, 10.244, 8.961], [6.639, 9.033, 4.78], [1.33, 6.071, 0.482]]}}, "run_times": ["melt and quench on the learned potential PET-MAD-S 1.6 (with VASP's single points, to correct its pressure), 6 runs (99 to 100 atoms): 4,937 to 8,774 s each on 4 vCPUs (AMD EPYC).", "r²SCAN+rVV10 relaxation in VASP, 6 runs (99 to 100 atoms): 315 to 818 s each on 16 vCPUs (AMD EPYC).", "r²SCAN response to a field in VASP, 4 runs (99 to 100 atoms): 896 to 1,646 s each on 16 vCPUs (AMD EPYC, Intel Xeon).", "r²SCAN+rVV10 force constants in VASP, 4 runs (99 to 100 atoms): 613 to 722 s each on 16 vCPUs (AMD EPYC, Intel Xeon).", "r²SCAN+rVV10 elastic constants in VASP, 6 runs (99 to 100 atoms): 687 to 1,937 s each on 16 vCPUs (AMD EPYC, Intel Xeon).", "HSE06 levels in VASP, 4 runs (99 to 100 atoms): 230 to 304 s each on 16 vCPUs (AMD EPYC).", "r²SCAN optical spectrum in VASP, 4 runs (99 to 100 atoms): 621 to 952 s each on 16 vCPUs (AMD EPYC)."]}